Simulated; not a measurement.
{"step": "Si–H → bare Si + H in a nearby bond", "site": "a dangling bond on Si, backed by two Si and one O", "place": "0.7 Å into the Si from interface 1, the upper (001) face of Si under HfSiO₄", "stack": "HfSiO₄ on Si(001)", "series": ["H that leaves one passivated site, to end in a nearby bond (at H108, a dangling bond on Si, backed by two Si and one O) in a stack of HfSiO₄ on Si(001), by the charge", "the step X–H → bare X + H in a nearby bond (X is the site's own atom), at the dangling bonds in a stack of HfSiO₄ on Si(001)"], "model": "The clean cell has 234 atoms and is 10.9 × 10.9 Å in the plane. It repeats 17 Å of Si and 16 Å of amorphous HfSiO₄, with no vacuum. The cell is a periodic stack of 17 Å of Si(001), at its own r²SCAN lattice in the plane, and 16 Å of amorphous HfSiO₄, of about 5.5 g/cm³. The channel's two faces have 24 Si–O and 4 Si–H bonds, and 2 Si–Si between their own atoms. The film has just enough oxygen to close every shell. The learned potentials NEP89 and PET-MAD melted the film and cooled it over about 160 ps, with restraints that kept the faces' chosen bonds, the layers and a small dipole, and kept it from crystallising. It was chosen from several such quenches for a clean gap and a weak field in the channel, in r²SCAN. r²SCAN made and undid 24 defects in it, to let it settle, and relaxed its atoms and its period. A real interface has many local structures, and this is only one model.", "method": "Plane-wave PAW DFT in our DFT code, with waves that fade out about a cutoff of 510 eV and end at 561, the one k-point (¼, ¼, ¼) and 0.01 eV of Gaussian smearing. A model of springs sketched routes for this step, with its possible partners and the sides from which they meet. A learned potential followed those, and proposed 4 routes. The meta-GGA r²SCAN took a single point at each one's top, and relaxed the ends of each, with all atoms free in a fixed lattice. It ran a climbing-image nudged elastic band of five inner images on 2 of them, and the one with about the lowest top is given, with a preference for the named bonds and for low ends. The screened hybrid HSE06 then relaxed that route's ends and band again. The values in the double range-separated hybrid HISS are single points on HSE06's structures. The values in the GGA RPBE are single points on r²SCAN's structures. The periodic images of each stage's fitted dipole are removed by this study's own model of layered dielectrics. Every functional's start, top and end were solved with a search for lower electronic states. This is one step at one site of one model, and another mechanism can be lower. The energies have no vibrations, tunnelling or temperature.", "known_errors": "Against 10 measured activation energies of H₂'s reaction with dangling bonds and of the H's loss, with zero-point terms, HSE06 was 0.35 eV off on average (16% of their size). That missed our marks, but beat predicting no change between like cases. The others' mean misses were: HISS 0.36 eV (17%), r²SCAN 0.39 eV (18%). At the Si and Ge of a channel, its barriers counted from H₂ in the gas were on average 0.33 eV too low (21%), and its energies to free an H atom 0.48 eV too high (18%). Some of the measured barriers count from H₂ dissolved in the oxide, which could move that first error by 0.1 eV (6%) either way. Those are all in Si, SiGe, SiC or SiO₂, and no other material's, passivant's or step's energy was checked. In 162 cases drawn at random, a wider search from another seed found a top over 0.1 eV lower in r²SCAN for 11, by up to 1.05 eV (65% of its barrier). In 124 cases, VASP's r²SCAN barrier on the same structures differed by 0.01 eV on average (0.9%).", "conventions": "The reaction energy is the end's less the start's. Each is this route's own local minimum, with the reactants or the products side by side, and their lowest form can lie well under it. Atoms keep their numbers in the clean stack, but for added ones and the site's own H, which follow those, and z runs across the layers. Each near atom is given in one periodic image, so a bond may cross the cell's edge. An IAO charge is an atom's charge in our DFT code's intrinsic atomic orbitals.", "bonds_in_HSE06": {"broken": ["Si94–Si102", "Si97–H235"], "formed": ["Si94–H235", "Si102–H235"]}, "barrier_eV": {"HSE06": 2.89, "HISS": 3.15, "r²SCAN": 2.81, "RPBE": 2.66}, "reverse_barrier_eV": {"HSE06": 0.84, "HISS": 0.93, "r²SCAN": 0.84, "RPBE": 0.78}, "reaction_energy_eV": {"HSE06": 2.05, "HISS": 2.22, "r²SCAN": 1.97, "RPBE": 1.88}, "agreement_of_the_functionals": {"spread_of_the_barrier": "0.49 eV, or 17% of HSE06's barrier", "all_give_the_reaction_energy_one_sign": true}, "paths": {"HSE06": {"distance_along_it_angstrom": [0.0, 1.03, 1.64, 2.1, 3.2, 4.08, 4.96], "uncorrected_energy_eV": [0.0, 0.91, 2.03, 2.03, 2.9, 2.29, 2.06], "lengths_angstrom": {"Si94–Si102": [2.34, 2.36, 2.36, 2.35, 2.61, 3.09, 3.06], "Si94–H235": [3.14, 2.31, 1.85, 1.63, 1.52, 1.56, 1.61], "Si97–H235": [1.48, 1.47, 1.51, 1.6, 2.0, 2.73, 3.26], "Si102–H235": [3.96, 3.03, 2.79, 2.79, 1.86, 1.57, 1.59]}}, "r²SCAN": {"distance_along_it_angstrom": [0.0, 0.7, 1.56, 2.24, 3.04, 3.9, 4.8], "uncorrected_energy_eV": [0.0, 0.28, 1.86, 2.05, 2.82, 2.22, 1.97], "lengths_angstrom": {"Si94–Si102": [2.34, 2.35, 2.36, 2.35, 2.61, 3.09, 3.07], "Si94–H235": [3.14, 2.7, 1.93, 1.62, 1.52, 1.56, 1.61], "Si97–H235": [1.48, 1.48, 1.49, 1.6, 2.01, 2.72, 3.26], "Si102–H235": [3.96, 3.34, 2.84, 2.54, 1.86, 1.57, 1.59]}}}, "hydrogen's_vibrations_in_r²SCAN": {"moving_atoms_with_all_others_held": ["H235"], "harmonic_modes_per_cm": {"start": [644, 777, 2176], "top": ["646i", 620, 1961], "end": [588, 888, 1986]}, "zero_point_energy_to_add_eV": {"barrier": {"H": -0.063, "D": -0.045}, "reverse_barrier": {"H": -0.055, "D": -0.039}, "reaction_energy": {"H": -0.008, "D": -0.006}}}, "rates": {"about": "Estimates as (kT/h) exp(−barrier/kT), with any zero-point term above, and with no entropy or tunnelling. They are for atoms that already lie as at that end, so the supply of a reactant isn't in them. A barrier under 0.15 eV has none, nor has a path with no top between its ends, or an end that is held or that lies over a dip. The isotope ratio is from the harmonic partition functions of the modes above. An error of 0.1 eV is a factor of 18 at 125 °C, and of 6 at 400 °C.", "forward at 125 °C": {"log10_per_second": {"HSE06": -22.9, "HISS": -26.2, "r²SCAN": -21.9, "RPBE": -20.0}, "spread_in_decades": 6.2, "rate_over_that_with_D_for_every_moving_H": 1.8}, "forward at 400 °C": {"log10_per_second": {"HSE06": -8.0, "HISS": -10.0, "r²SCAN": -7.4, "RPBE": -6.3}, "spread_in_decades": 3.7, "rate_over_that_with_D_for_every_moving_H": 1.6}, "reverse at 125 °C": {"log10_per_second": {"HSE06": 3.0, "HISS": 1.8, "r²SCAN": 3.0, "RPBE": 3.7}, "spread_in_decades": 1.9, "rate_over_that_with_D_for_every_moving_H": 1.7}, "reverse at 400 °C": {"log10_per_second": {"HSE06": 7.3, "HISS": 6.6, "r²SCAN": 7.3, "RPBE": 7.7}, "spread_in_decades": 1.1, "rate_over_that_with_D_for_every_moving_H": 1.5}}, "electrons_in_HSE06": {"gap of Si, eV": 1.13, "start": {"iao_charges": {"H235": -0.11, "Si97": 0.65, "Si94": -0.16, "Si102": 1.09}}, "top": {"iao_charges": {"H235": 0.04, "Si97": 0.2, "Si94": -0.03, "Si102": 1.16}, "localised orbitals over the valence edge of Si": [{"eV": -0.02, "spin": "both", "filling": 1.0, "largest_shares": {"Si97": 0.38, "Si91": 0.12, "Si94": 0.06}}]}, "end": {"iao_charges": {"H235": -0.18, "Si97": 0.18, "Si94": 0.15, "Si102": 1.28}, "localised orbitals over the valence edge of Si": [{"eV": -0.04, "spin": "both", "filling": 1.0, "largest_shares": {"Si97": 0.38, "Si94": 0.09, "Si91": 0.08}}]}}, "ends_in_HSE06": {"start": [{"atom": "H235", "bonds_angstrom": {"Si97": 1.483}}, {"atom": "Si97", "bonds_angstrom": {"H235": 1.483, "O107": 1.667, "Si94": 2.315, "Si91": 2.319}, "bond_angles_degrees": [106.8, 108.1, 108.4, 109.3, 109.6, 114.5]}, {"atom": "Si94", "bonds_angstrom": {"Si97": 2.315, "Si81": 2.318, "Si102": 2.34, "Si86": 2.343}, "bond_angles_degrees": [104.3, 104.3, 105.8, 107.7, 116.7, 116.8]}, {"atom": "Si102", "bonds_angstrom": {"O113": 1.605, "O106": 1.65, "Si94": 2.34, "Si93": 2.407}, "bond_angles_degrees": [101.4, 103.4, 105.3, 105.5, 114.2, 127.6]}], "end": [{"atom": "H235", "bonds_angstrom": {"Si102": 1.587, "Si94": 1.609}, "bond_angles_degrees": [146.9]}, {"atom": "Si97", "bonds_angstrom": {"O107": 1.746, "Si94": 2.326, "Si91": 2.375}, "bond_angles_degrees": [90.2, 102.2, 103.0]}, {"atom": "Si94", "bonds_angstrom": {"H235": 1.609, "Si81": 2.32, "Si97": 2.326, "Si86": 2.344}, "bond_angles_degrees": [87.8, 94.0, 110.6, 115.7, 117.8, 121.4]}, {"atom": "Si102", "bonds_angstrom": {"O113": 1.576, "H235": 1.587, "O106": 1.616, "Si93": 2.373}, "bond_angles_degrees": [88.6, 100.7, 107.8, 109.5, 110.2, 133.9]}]}, "near_atoms_in_HSE06_angstrom": {"start": {"H235": [0.61, -2.03, 0.91], "Si94": [-0.07, -0.03, -1.41], "Si102": [-1.02, 1.49, 0.1], "Si97": [1.38, -1.29, -0.12], "O113": [-1.17, 0.58, 1.41], "O107": [2.41, -0.21, 0.63], "O106": [-0.02, 2.73, 0.53], "Si86": [-1.54, -1.5, -2.49], "Si81": [1.27, 1.28, -2.77], "Hf214": [-0.55, 0.25, 3.27], "O223": [1.18, -1.02, 3.14], "Si98": [3.51, 0.96, 0.18], "Si89": [2.56, 2.56, -1.28], "Si99": [1.01, 3.83, -0.12], "Si93": [-2.77, 2.6, -1.13], "Si91": [2.66, -2.8, -1.31], "O183": [-1.05, 2.17, 3.76], "Si138": [1.28, -2.52, 3.81], "Si80": [-0.15, -2.81, -3.89], "Si77": [-2.9, -0.12, -3.85], "Si73": [2.61, -0.1, -4.06], "Si78": [-0.13, 2.64, -4.04], "O170": [0.54, -3.8, 3.08], "Si82": [3.95, -1.43, -2.7], "Si88": [-1.53, 3.92, -2.66], "O192": [2.78, -3.14, 3.64], "O111": [3.58, -4.15, 1.58]}, "top, those over 0.1 Å from the start": {"H235": [0.0, 0.0, 0.0], "Si94": [0.09, -0.17, -1.51], "Si97": [1.33, -1.48, 0.25], "O113": [-1.29, 0.66, 1.43]}, "end, those over 0.1 Å from the start": {"H235": [-0.75, 0.83, -0.96], "Si94": [0.22, -0.33, -1.49], "Si102": [-1.21, 1.72, 0.27], "Si97": [1.29, -1.38, 0.29], "O113": [-1.25, 0.64, 1.41], "O107": [2.42, -0.16, 0.81], "Si93": [-2.86, 2.7, -1.13], "Si91": [2.57, -2.68, -1.23]}}, "other_routes_in_r²SCAN": ["Its top lies 0.17 eV over the given one's."], "run_times": ["r²SCAN relaxation in our DFT code (234 atoms): 97 s on 16 vCPUs (AMD EPYC).", "r²SCAN single point with a search for lower states in our DFT code, 4 runs (234 atoms): 191 to 1,491 s each on 16 vCPUs (AMD EPYC, Intel Xeon).", "sketches of the reaction's routes from a model of springs: 5 s on 2 vCPUs (AMD EPYC).", "searches for saddles and their ends with a learned potential, and not DFT (234 atoms): 24 s on one shared H100.", "r²SCAN single point in our DFT code, 4 runs (234 atoms): 74 to 173 s each on 16 vCPUs (AMD EPYC 9755, Intel Xeon).", "r²SCAN relaxation of a reaction's end in our DFT code, 8 runs (234 atoms): 70 to 167 s each on 16 vCPUs (AMD EPYC, Intel Xeon).", "r²SCAN elastic band in our DFT code, 2 runs (234 atoms): 1,173 to 1,302 s each on 16 vCPUs (AMD EPYC 9755, Intel Xeon).", "HSE06 relaxation in our DFT code (234 atoms): 419 s on 16 vCPUs (AMD EPYC).", "HSE06 single point with a search for lower states in our DFT code (234 atoms): 46 s on one H200.", "HSE06 relaxation of a reaction's end in our DFT code, 2 runs (234 atoms): 365 to 415 s each on 16 vCPUs (AMD EPYC).", "HSE06 elastic band in our DFT code (234 atoms): 2,299 s on 32 vCPUs (AMD EPYC).", "HSE06 single point with a search for lower states in our DFT code, 3 runs (234 atoms): 1,035 to 2,201 s each on 32 vCPUs (AMD EPYC, Intel Xeon).", "HISS single point with a search for lower states in our DFT code, 3 runs (234 atoms): 1,086 to 1,264 s each on 32 vCPUs (AMD EPYC, Intel Xeon).", "HISS single point with a search for lower states in our DFT code (234 atoms): 94 s on one H100.", "RPBE single point with a search for lower states in our DFT code, 4 runs (234 atoms): 93 to 223 s each on 16 vCPUs (AMD EPYC, Intel Xeon).", "r²SCAN displacements of hydrogen in our DFT code, 3 runs (234 atoms): 199 to 673 s each on 16 vCPUs (AMD EPYC, Intel Xeon)."]}